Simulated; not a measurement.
{"formula": "Fe3(AsO4)2(O2)4", "space_group": "P-1", "property": "band gap", "method": {"name": "HSE06, without phonons or spin–orbit coupling", "program": "dft", "known_error": "In our tests on 44 magnetic insulators of 3d metals, HSE06 missed the measured gap, mostly an edge of absorption, by 0.7 eV on average, and was usually too wide."}, "notes": ["Whether the gap is direct is judged in the zone of the magnetic cell, which is twice as large as the crystal's primitive cell and folds its bands.", "The remaining notes are on the crystal's structure and ground state.", "A non-collinear magnetic order, of which none was calculated, may be lower.", "r²SCAN+U can choose the wrong magnetic order, or give one to a crystal that really has none."], "caution": "The crystal's structure or ground state is in some doubt; see the notes after the results.", "structure": {"cell": {"a": 4.716, "b": 7.213, "c": 7.915, "alpha": 99.16, "beta": 93.34, "gamma": 102.89}, "sites": [["Fe", "1a", 0, 0, 0], ["Fe", "2i", 0.0314, 0.6545, 0.3898], ["As", "2i", 0.4514, 0.3097, 0.3147], ["O", "2i", 0.0222, 0.0841, 0.661], ["O", "2i", 0.082, 0.7128, 0.0294], ["O", "2i", 0.1484, 0.3831, 0.3873], ["O", "2i", 0.1898, 0.0887, 0.7962], ["O", "2i", 0.2298, 0.6982, 0.1595], ["O", "2i", 0.3257, 0.4964, 0.7403], ["O", "2i", 0.3478, 0.138, 0.1397], ["O", "2i", 0.3997, 0.7754, 0.5243]], "relaxed_in": "r²SCAN+U (U = 2.5 eV on Fe)", "starting_structure": "a calculated one from the Alexandria database"}, "values": {"band_gap_eV": 1.12, "gap_type": "direct", "least_direct_gap_eV": 1.12, "sizes_of_the_largest_moments_within_atomic_spheres_μB": {"Fe": 3.91, "O": 0.51}}, "ground_state": {"method": "r²SCAN+U", "program": "dft", "energy_above_hull_meV_per_atom": 151, "band_gap_eV": 0.67, "magnetic_order": "antiferromagnetic", "kind_of_order_is_decided_in_this_method": null}, "notes_on_the_results": {"notes": ["HSE06 was started in more than one way, since it can stay in whichever state of an open shell it begins with.", "The run that is given began from a filling of the orbitals that a search in PBEsol+U had found, with a U on the d or f orbitals in its semilocal first stage alone.", "It ends 29 meV per atom below the state that HSE06 reaches from r²SCAN+U's moments alone, on the same structure.", "The remaining notes are on the crystal's structure and ground state.", "The crystal's relaxation began in space group C2/m with 21 atoms in the primitive cell, and didn't keep that symmetry.", "Another structure of this formula, one from the Materials Project in space group P1, lies 9 meV per atom below the crystal.", "The crystal holds O₂ or O₃ units that are hardly reduced. They gain from oxygen's fitted energy without having reacted, so it looks more stable than it is.", "Against the structure on which the magnetic orders were first compared, the lowest one's relaxation strains the crystal by up to 3.2% and shifts atoms by up to 0.12 Å."]}, "run_times": {"this_property": ["HSE06 single point with band energies, 2 runs (42 atoms, 18 k-points, bands at 9 k-points, spin-polarised): 29 to 33 min each on 32 vCPUs (Intel Xeon).", "PBEsol+U single point (42 atoms, 6 k-points, spin-polarised): 12 s on 4 vCPUs (Intel Xeon).", "PBEsol+U single point (42 atoms, 6 k-points, spin-polarised): 23 s on 16 vCPUs (Intel Xeon).", "PBEsol+U search for the lowest filling of the orbitals (42 atoms, 6 k-points, spin-polarised, light settings): 46 s on 4 vCPUs (Intel Xeon).", "Together these used 34 vCPU-hours."]}}